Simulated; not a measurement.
{"formula": "La7ZnP2", "space_group": "Pmc2_1", "property": "relaxed structure and formation energy", "method": {"name": "r²SCAN+rVV10", "program": "dft", "known_error": "On compounds with a large volume per atom in our tests, it missed measured formation enthalpies by 0.06 eV per atom and volumes by 1.7% on average. Its competing phases and elements may have used any of our builds. Put on one zero, their energies agreed within 0.13 meV per atom in nine of ten, but about one magnetic run in fifty ended in another state."}, "notes": ["A learned potential took the relaxation's first steps, and DFT finished it. No distortion of lower symmetry was looked for, except any that an order of spins or orbitals brings, so the crystal may be unstable against one.", "The hull is built from a list of measured and predicted phases of these elements, in the same method. Most of those were relaxed by a learned potential and then loosely by DFT, which in a few left the potential's cell as it was.", "The states at the Fermi level are averaged over about 0.1 eV.", "A label such as La1 counts that element's sites, in the structure's order.", "The formation energy is relative to double hcp La, hcp Zn and black P (measured enthalpies usually start from red P or else from white P, which lies higher).", "Our list of phases has no other structure of this formula, so none was compared."], "caution": "Some of these results are doubtful; see the notes after them.", "values": {"formation_energy_eV_per_atom": -0.772, "energy_above_hull_meV_per_atom": 30, "cohesive_energy_eV_per_atom": 4.61, "band_gap_eV": 0.0, "states_at_fermi_level_per_eV_per_atom": 0.7, "unenhanced_sommerfeld_coefficient_mJ_per_K2_per_mol_of_atoms": 1.65, "density_g_per_cm3": 6.08, "volume_Å3_per_atom": 30.05, "magnetic_order": "antiferromagnetic", "kind_of_order_is_decided_in_this_method": false, "net_moment_μB_per_formula_unit": 0.0, "dimensions_of_bonding": 3, "is_polar": false, "nearest_neighbours_Å": {"La–P": 2.97, "La–Zn": 3.23}, "neighbours": {"La1 and La5": "2 P at 3.08 to 3.09 Å, 2 Zn at 3.26 to 3.27 Å and 10 La at 3.37 to 4.19 Å", "La2 and La4": "2 P at 2.97 to 2.98 Å, 2 Zn at 3.23 Å and 8 La at 3.57 to 4.02 Å", "La3": "4 P at 3.09 Å and 8 La at 3.37 to 4.02 Å", "La6 and La7": "2 P at 3.21 to 3.26 Å (153 to 154° apart) and 12 La at 3.66 to 4.13 Å", "Zn": "8 La (4 at 3.23, 2 at 3.26 and 2 at 3.27 Å) [cube]", "P1 and P2": "8 La at 2.97 to 3.26 Å"}, "lowest_mixture_of_other_formulas": [{"formula": "La6P5", "space_group": "C2/m", "share_of_atoms": 0.44, "formation_energy_eV_per_atom": -1.663, "structure_is_from": "Alexandria"}, {"formula": "La2Zn", "space_group": "I4/mmm", "share_of_atoms": 0.3, "formation_energy_eV_per_atom": -0.233, "structure_is_by_analogy": true}, {"formula": "La", "share_of_atoms": 0.26}], "energy_above_that_mixture_meV_per_atom": 30}, "structure": {"cell": {"a": 4.02, "b": 11.511, "c": 12.99}, "sites": [["La", "2a", 0, 0.0357, 0], ["La", "2a", 0, 0.1837, 0.2425], ["La", "2a", 0, 0.2493, 0.5577], ["La", "2a", 0, 0.3184, 0.8723], ["La", "2a", 0, 0.463, 0.1157], ["La", "2b", 0.5, 0.0848, 0.7568], ["La", "2b", 0.5, 0.4133, 0.3609], ["Zn", "2b", 0.5, 0.2491, 0.0566], ["P", "2b", 0.5, 0.1373, 0.4064], ["P", "2b", 0.5, 0.3622, 0.7085]], "relaxed_in": "r²SCAN+rVV10", "before_relaxation": {"source": "a calculated one from the Alexandria database", "space_group": "P4/mbm", "cell": {"a": 12.099, "c": 4.112}, "sites": [["La", "2c", 0, 0.5, 0.5], ["La", "4g", 0.1769, 0.6769, 0], ["La", "8j", 0.0674, 0.1986, 0.5], ["Zn", "2a", 0, 0, 0], ["P", "4g", 0.3679, 0.8679, 0]]}}, "notes_on_the_results": {"notes": ["The crystal's structure is within 0.1 Å of space group Pbam.", "The crystal's relaxation began in space group P4/mbm with 20 atoms in the primitive cell, and didn't keep that symmetry.", "Through its 2 to 4 P, each La shares edges with 0 to 6 La, and corners with 10 to 16 La (La–P–La 72 to 147°). That count leaves out Zn.", "The magnetic order is undecided, since the lowest states are too close to rank with confidence. Only some starts reach its moments, and DFT often gives such a metal moments that the real one lacks, so this one's may not be real."]}, "run_times": {"relaxation_and_ground_state": ["The learned potential PET-MAD, first guess at the structure, which DFT may not use (20 atoms): 12 s on 4 vCPUs (AMD EPYC).", "r²SCAN+rVV10 single point (20 atoms, 16 k-points, spin-polarised): 93 s on 4 vCPUs (Intel Xeon).", "r²SCAN+rVV10 single point, 48 runs: from 11 s (20 atoms, 108 k-points, light settings) to 7.1 min (40 atoms, 45 k-points, spin-polarised, light settings) on 16 vCPUs, summing to 88 min.", "r²SCAN+rVV10 relaxation, 16 runs: from 42 s (20 atoms, 162 k-points, 3 steps) to 19 min (20 atoms, 80 k-points, spin-polarised, 19 steps) on 16 vCPUs, summing to 88 min.", "r²SCAN+rVV10 single point with band energies (40 atoms, 96 k-points, bands at 102 k-points, spin-polarised): 17 min on 16 vCPUs (Intel Xeon).", "Together these used 52 vCPU-hours."]}}